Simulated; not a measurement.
{"reaction": "GaMe3(PMe3) → GaMe3 + PMe3", "what": "Loss of PMe3 from trimethyl(trimethylphosphine)gallium as a neutral molecule, in the gas", "ligands": {"Me": "methyl", "PMe3": "trimethylphosphine"}, "about": "Each species is calculated as one uncharged molecule in vacuum, in its lowest form found, whatever its form in a real solid, liquid or vapour. Molecules are chosen to fill series, and some have never been made.", "series": ["Loss of PMe3 from MMe3(PMe3) as a neutral molecule, in the gas", "Loss of L from GaMe3L as a neutral molecule, in the gas", "Loss of PMe3 from Ga(PMe3)Z3 as a neutral molecule, in the gas"], "method": {"program": "The DFT code, in Gaussian basis sets, with all electrons and scalar relativity (X2C).", "structures": "Shapes, conformers and spins were searched with the learned potential OrbMol-v2. The lowest few of each spin were then relaxed in PBE0-D3(BJ), which also gave the harmonic vibrations. That used x2c-TZVPPall on C and H, and the energies' basis on other atoms.", "energies": "Single points on those structures, each with a search for lower electronic states, in x2c-TZVPPall (quadruple zeta from K on) with added diffuse functions, and with no counterpoise correction. Open shells are unrestricted, and so is a singlet where that lowers it. Each species has the spin that is lowest in ωB97M-V, which is the main method. ωB97M(2) is a double hybrid.", "CCSD(T)": "On restricted Hartree–Fock orbitals, in x2c-TZVPPall, plus MP2's change on going to x2c-QZVPPall with added diffuse functions. Hf to Hg instead have cc-pwCVTZ-PP and cc-pwCVQZ-PP, with core potentials. The valence is correlated, with any shells just under it, and the rest is frozen. It isn't extrapolated to a complete basis.", "thermal_terms": "An ideal gas at 1 bar, of rigid rotors with PBE0-D3(BJ)'s unscaled harmonic vibrations. The entropy of modes under about 100 cm⁻¹ is damped by Grimme's formula. Only one conformer counts, so entropies and free energies of floppy molecules are rough. All the methods share these terms, and the spin–orbit shift.", "charges_and_bond_orders": "Intrinsic charges and spin populations come from the DFT code's own form of intrinsic atomic orbitals, and bond orders are Wiberg–Mayer indices in similar orbitals.", "spin_orbit_coupling": "Only degenerate radicals' first-order lowering is counted, from their PBE0 orbitals, or for a free atom from the DFT code's built-in PBE atom."}, "check_against_measurements": "On 25 measured binding enthalpies of neutral ligands (mostly CO on transition metals, and amines and ethers on group 13), ωB97M-V is off by a mean of 13 kJ/mol (12%), and misses the marks that were set beforehand. Its changes between like molecules are 52% off, and 23 of the 27 clear ones have the right sign. The other methods' mean errors are PBE0-D3(BJ) 14% (a miss), r²SCAN-D4 17% (a miss), ωB97M(2) 27% (a miss), CCSD(T) 9.9% on 18. CCSD(T)'s leaves out 2 cases with a free Cu atom or opposed spins, withheld by a rule made after this check showed that such values can be far off.", "check_of_the_search": "Of 139 random reactions that were searched again, with 2.5 times the effort and other random starts, 0 of 263 species and 2 of 32 saddles came out over 4 kJ/mol lower. The largest fall in a barrier was 41 kJ/mol (13%). The reaction enthalpies moved by a mean of 0.1 kJ/mol (0.04%). That leaves out 1 whose repeat hadn't ended.", "products_less_reactants": {"enthalpy_at_298_K_kJ_per_mol": {"ωB97M-V": 68.3, "PBE0-D3(BJ)": 78.9, "r²SCAN-D4": 77.7, "ωB97M(2)": 72.1, "CCSD(T)": 72.6}, "agreement": "The 5 values agree on its sign. They span 11 kJ/mol, or 15% of ωB97M-V's.", "its_parts_kJ_per_mol": {"ωB97M-V electronic energy": 74.5, "spin–orbit shift": 0.0, "PBE0-D3(BJ) zero-point energy": -5.6, "heating to 298 K": -0.6}, "PBE0-D3(BJ)_entropy_at_298_K_J_per_mol_K": 156, "ωB97M-V_Gibbs_energy_at_1_bar_kJ_per_mol": {"298 K": 22, "500 K": -11, "700 K": -42}, "D3(BJ)_dispersion's_part_of_PBE0's_value_kJ_per_mol": 21.1}, "the_broken_bond_in_PBE0-D3(BJ)": {"ligand": "PMe3", "distances_Å": {"Ga–P": 2.486}, "bond_order": 0.59, "relaxed_force_constant_N_per_m": 63, "ligand's_intrinsic_charge_e": 0.4, "ligand's_Bader_charge_e": 0.18, "electronic_energy_to_part_the_unrelaxed_fragments_kJ_per_mol": 111, "their_relaxation_afterwards_kJ_per_mol": {"the rest": -20, "the ligand": -7}}, "ceilings_on_the_rate": {"method": "A rough ceiling, as no path was searched: the equilibrium constant, times the rate at which the two products would rejoin if every collision of hard spheres 5 Å across did so, and at most kT/h. A barrier to rejoining, a change of spin or the need to line up makes the real rate lower, perhaps by powers of ten. It's the forward rate alone, in the high-pressure limit, so a small molecule at a reactor's pressure can be far slower, and a surface far faster. The rates aren't checked against measurements, and an error of 10 kJ/mol changes one 8-fold at 300 °C. The methods share their entropies, whose error can be tenfold too, and isn't in the spread.", "200 °C": {"log10_of_the_rate_per_s": {"ωB97M-V": 10.4, "PBE0-D3(BJ)": 9.3, "r²SCAN-D4": 9.4, "ωB97M(2)": 10.0, "CCSD(T)": 10.0}, "spread_across_methods_in_powers_of_ten": 1.2, "in_ωB97M-V": {"set_by": "the products' parting", "ΔH_kJ_per_mol": 66, "log10_of_the_prefactor_of_exp(−ΔH/RT)_per_s": 17.7}}, "300 °C": {"log10_of_the_rate_per_s": {"ωB97M-V": 11.7, "PBE0-D3(BJ)": 10.8, "r²SCAN-D4": 10.9, "ωB97M(2)": 11.4, "CCSD(T)": 11.3}, "spread_across_methods_in_powers_of_ten": 1.0, "in_ωB97M-V": {"set_by": "the products' parting", "ΔH_kJ_per_mol": 64, "log10_of_the_prefactor_of_exp(−ΔH/RT)_per_s": 17.6}}, "400 °C": {"log10_of_the_rate_per_s": {"ωB97M-V": 12.6, "PBE0-D3(BJ)": 11.8, "r²SCAN-D4": 11.9, "ωB97M(2)": 12.3, "CCSD(T)": 12.3}, "spread_across_methods_in_powers_of_ten": 0.8, "in_ωB97M-V": {"set_by": "the products' parting", "ΔH_kJ_per_mol": 63, "log10_of_the_prefactor_of_exp(−ΔH/RT)_per_s": 17.4}}}, "species": [{"species": "GaMe3(PMe3)", "name": "trimethyl(trimethylphosphine)gallium", "formula": "C6H18GaP", "spin": "singlet", "starts_relaxed": {"by the learned potential": 40, "by DFT, until clearly higher": 2}, "in_PBE0-D3(BJ)": {"bonds_to_the_centre": [{"ligand": "Me", "count": 3, "distances_Å": {"Ga–C": 1.991}, "bond_order": 0.85, "relaxed_force_constant_N_per_m": 203, "ligand's_intrinsic_charge_e": -0.35}, {"ligand": "PMe3", "count": 1, "distances_Å": {"Ga–P": 2.486}, "bond_order": 0.59, "relaxed_force_constant_N_per_m": 63, "ligand's_intrinsic_charge_e": 0.4}], "angles_degrees": {"C–Ga–C": [117], "C–Ga–P": [100]}, "centre's_charge_e": {"intrinsic": 0.65, "Bader": 1.27}, "dipole_moment_D": 5.08, "highest_filled_level_eV": -6.62, "orbital_gap_eV": 6.15, "zero_point_energy_kJ_per_mol": 580.1, "entropy_at_298_K_J_per_mol_K": 522, "strongest_harmonic_infrared_bands_[cm⁻¹,km/mol]": [[552, 73], [737, 152], [759, 91], [3030, 78], [3113, 138]], "atoms_Å": "Ga 0.000 0.000 0.000; C 1.050 -1.376 -0.983; H 0.905 -1.312 -2.065; H 0.799 -2.391 -0.664; H 2.117 -1.232 -0.793; C -0.202 -0.248 1.965; H -0.930 0.445 2.394; H 0.755 -0.059 2.460; H -0.503 -1.266 2.226; C 0.107 1.871 -0.671; H 1.066 2.311 -0.386; H -0.676 2.508 -0.250; H 0.039 1.923 -1.760; C -2.687 -2.369 -0.667; P -2.295 -0.594 -0.747; C -3.632 0.185 0.209; C -2.677 -0.146 -2.467; H -3.704 -2.576 -1.005; H -1.979 -2.916 -1.290; H -2.570 -2.715 0.361; H -3.531 1.269 0.146; H -4.618 -0.108 -0.158; H -3.534 -0.103 1.256; H -1.971 -0.645 -3.132; H -3.694 -0.427 -2.744; H -2.552 0.931 -2.589"}}, {"species": "GaMe3", "name": "trimethylgallium (TMGa)", "formula": "C3H9Ga", "spin": "singlet", "starts_relaxed": {"by the learned potential": 16, "by DFT, until clearly higher": 1}, "in_PBE0-D3(BJ)": {"bonds_to_the_centre": [{"ligand": "Me", "count": 3, "distances_Å": {"Ga–C": 1.963}, "bond_order": 0.87, "relaxed_force_constant_N_per_m": 228, "ligand's_intrinsic_charge_e": -0.32}], "angles_degrees": {"C–Ga–C": [119, 120, 121]}, "centre's_charge_e": {"intrinsic": 0.96, "Bader": 1.32}, "dipole_moment_D": 0.02, "highest_filled_level_eV": -7.41, "orbital_gap_eV": 6.9, "zero_point_energy_kJ_per_mol": 279.1, "entropy_at_298_K_J_per_mol_K": 363, "strongest_harmonic_infrared_bands_[cm⁻¹,km/mol]": [[578, 88], [742, 48], [769, 67], [778, 57], [1222, 43]], "atoms_Å": "Ga 0.000 0.000 0.000; C -1.648 0.258 -1.034; H -2.503 -0.160 -0.495; H -1.580 -0.283 -1.982; H -1.853 1.307 -1.251; C 1.175 1.512 0.440; H 2.030 1.514 -0.244; H 1.577 1.424 1.451; H 0.670 2.474 0.342; C 0.517 -1.806 0.576; H 0.737 -1.819 1.646; H -0.250 -2.553 0.368; H 1.435 -2.108 0.063"}}, {"species": "PMe3", "name": "trimethylphosphine", "formula": "C3H9P", "smiles": "CP(C)C", "spin": "singlet"}], "run_times": ["search over shapes, conformers and spins, with the learned potential OrbMol-v2, 3 runs (13 to 26 atoms): 17 to 400 s each on 4 vCPUs (AMD EPYC).", "PBE0-D3(BJ) relaxations and vibrations, in the DFT code (26 atoms): 313 s on 8 vCPUs (AMD EPYC).", "single points in four functionals, with PBE0's charges and bond orders, in the DFT code (26 atoms): 188 s on 8 vCPUs (AMD EPYC).", "PBE0-D3(BJ) relaxations and vibrations, in the DFT code, 2 runs (13 atoms): 23 to 44 s each on 4 vCPUs (AMD EPYC).", "single points in four functionals, with PBE0's charges and bond orders, in the DFT code, 2 runs (13 atoms): 55 to 56 s each on 4 vCPUs (AMD EPYC).", "CCSD(T) in a triple-zeta basis, and MP2 in a quadruple-zeta one, in the DFT code (26 atoms): 26 s on one H200.", "CCSD(T) in a triple-zeta basis, and MP2 in a quadruple-zeta one, in the DFT code, 2 runs (13 atoms): 18 to 19 s each on 16 vCPUs (AMD EPYC).", "PBE0-D3(BJ) single points of the two unrelaxed fragments, in the DFT code (13 atoms): 10 s on 8 vCPUs (AMD EPYC)."]}